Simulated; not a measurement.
{"formula": "Ru3Ir", "space_group": "P6_3/mmc", "property": "Bader charges", "method": {"name": "r²SCAN, with Bader's analysis of the density", "program": "our DFT code", "known_error": "In our tests on over 100 crystals, our DFT code's and VASP's mean charges of an element differed by 0.01 e in the median, and by about 0.3 e at most, in perchlorates, where our DFT code's match a calculation with all the electrons."}, "notes": ["A Bader charge is not an oxidation state: in a salt it's usually smaller, and in an alloy it also counts how the atoms share the space.", "Our own script averages the atoms' charges, and gives any maximum of the density on a bond between two like atoms of a non-metal or metalloid to those atoms.", "Electrons between the atoms, as in an electride, count as an atom's unless the density has a maximum there.", "The values leave out spin–orbit coupling."], "values": {"mean_charges_e": {"Ru": 0.14, "Ir": -0.41}, "mean_basin_volumes_Å3": {"Ru": 13.1, "Ir": 15.3}}, "structure": {"cell": {"a": 5.425, "c": 4.285}, "sites": [["Ru", "6h", 0.8342, 0.6684, 0.25], ["Ir", "2c", "1/3", "2/3", 0.25]], "relaxed_in": "r²SCAN", "starting_structure": "a calculated one from the Materials Project"}, "ground_state": {"method": "r²SCAN", "program": "our DFT code", "energy_above_hull_meV_per_atom": 0, "magnetic_order": "none"}, "run_times": {"this_property": ["Our DFT code, r²SCAN single point with Bader charges (8 atoms, 972 k-points): 21 s on 4 vCPUs (AMD EPYC)."]}}